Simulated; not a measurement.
{"formula": "MgZn3S4", "space_group": "P-43m", "property": "relaxed structure and formation energy", "method": {"name": "r²SCAN", "program": "dft", "known_error": "On compounds other than oxides and halides in our tests, it missed measured formation enthalpies by 0.06 eV per atom and volumes by 1.6% on average. Its competing phases and elements may have used one too. Put on one zero, their energies agreed within 0.13 meV per atom in nine of ten, but about one magnetic run in fifty ended in another state."}, "notes": ["A learned potential took the relaxation's first steps, and DFT finished it. No distortion of lower symmetry was looked for, except any that an order of spins or orbitals brings, so the crystal may be unstable against one.", "The hull is built from a list of measured and predicted phases of these elements, in the same method. Most of those were relaxed by a learned potential and then loosely by DFT, which in a few left the potential's cell as it was.", "The formation energy is relative to hcp Mg, hcp Zn and orthorhombic S₈.", "The relaxed crystal is itself among the listed phases, one from the Materials Project.", "The gap in r²SCAN is typically 20 to 30% too narrow, by our tests."], "values": {"formation_energy_eV_per_atom": -1.136, "energy_above_hull_meV_per_atom": 19, "cohesive_energy_eV_per_atom": 3.38, "band_gap_eV": 2.94, "gap_is_direct": true, "least_direct_gap_eV": 2.94, "density_g_per_cm3": 3.56, "volume_Å3_per_atom": 20.33, "magnetic_order": "none", "dimensions_of_bonding": 3, "is_polar": false, "nearest_neighbours_Å": {"Zn–S": 2.34, "Mg–S": 2.42}, "neighbours": {"Mg": "4 S at 2.42 Å [MgS₄ tetrahedron]", "Zn": "4 S at 2.34 Å [ZnS₄ tetrahedron]", "S": "3 Zn at 2.34 Å and 1 Mg at 2.42 Å"}, "shortest_distances_of_other_pairs_Å": {"Mg–Zn": 3.86, "Zn–Zn": 3.86}, "lowest_mixture_of_other_formulas": [{"formula": "ZnS", "space_group": "F-43m", "share_of_atoms": 0.75, "formation_energy_eV_per_atom": -0.982, "structure_is_from": "the Materials Project"}, {"formula": "MgS", "space_group": "Fm-3m", "share_of_atoms": 0.25, "formation_energy_eV_per_atom": -1.677, "structure_is_from": "the Materials Project"}], "energy_above_that_mixture_meV_per_atom": 19}, "measured": ["Measured on Zn0.75Mg0.25S (alloy, P63mc): band gap 3.95 eV (film, 300 K, optical transmission)."], "structure": {"cell": {"a": 5.458}, "sites": [["Mg", "1a", 0, 0, 0], ["Zn", "3c", 0, 0.5, 0.5], ["S", "4e", 0.2562, 0.2562, 0.2562]], "relaxed_in": "r²SCAN", "before_relaxation": {"source": "a calculated one from the Materials Project", "space_group": "P-43m", "cell": {"a": 5.455}, "sites": [["Mg", "1a", 0, 0, 0], ["Zn", "3c", 0, 0.5, 0.5], ["S", "4e", 0.2563, 0.2563, 0.2563]]}}, "notes_on_the_results": {"notes": ["Through its 4 S, Mg shares corners with 12 Zn. Through its 4 S, Zn shares corners with 4 Mg and 8 Zn (Zn–S–Zn 111°).", "Another structure of this formula, one from the Materials Project in space group Pm, is level with the crystal, and has nearly the same volume.", "No moments survive from a start with parallel spins.", "The band gap is direct, at Γ."]}, "run_times": {"relaxation_and_ground_state": ["r²SCAN single point, 2 runs (8 atoms): 4 s (256 k-points) and 11 s (54 k-points, spin-polarised) on 4 vCPUs (Intel Xeon).", "r²SCAN relaxation (8 atoms, 54 k-points, 4 steps): 6 s on 4 vCPUs (Intel Xeon 6975P-C).", "r²SCAN single point with band energies, 2 runs (8 atoms, 54 k-points): 5 s (bands at 36 k-points) and 10 s (bands at 8 k-points) on 4 vCPUs (Intel Xeon).", "Together these used 2.4 vCPU-minutes."]}}